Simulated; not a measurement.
{"formula": "La2AsSe", "space_group": "R-3m", "property": "plasma frequency and Fermi velocity", "method": {"name": "r²SCAN+rVV10", "program": "The DFT code and BoltzTraP2 26.3.1", "known_error": "In our tests on 28 metals, its plasma frequencies missed the measured ones by 13% in the median and were mostly too high, most of all in the magnets Fe and FeSn, at 1.7 and 2.6 times the measured."}, "notes": ["BoltzTraP2 interpolated the bands from 512 irreducible k-points. The sums over the Fermi surface are at 300 K, without spin–orbit coupling. The plasma frequency is Drude's, unscreened. All electrons are taken to have one mean free path λ, which isn't calculated. Correlations that make electrons heavier are left out."], "structure": {"cell": {"a": 4.333, "c": 21.245}, "sites": [["La", "6c", 0, 0, 0.2528], ["As", "3a", 0, 0, 0], ["Se", "3b", 0, 0, 0.5]], "relaxed_in": "r²SCAN+rVV10", "starting_structure": "a calculated one from the Alexandria database"}, "values": {"plasma_frequency_eV": 4.19, "rms_fermi_velocity_1e5_m_per_s": 7.09, "resistivity_times_mean_free_path_1e-16_ohm_m2": 20.4, "lowest_plasma_frequency_eV": 4.14, "highest_plasma_frequency_eV": 4.29, "resistivity_times_mean_free_path_along_best_axis_1e-16_ohm_m2": 19.3, "resistivity_times_mean_free_path_along_worst_axis_1e-16_ohm_m2": 21.0}, "ground_state": {"method": "r²SCAN+rVV10", "program": "dft", "energy_above_hull_meV_per_atom": 0, "magnetic_order": "none"}, "notes_on_the_results": {"notes": ["The plasma frequency is 4.14 eV in the ab plane and 4.29 along c, with a root mean square of 4.19. On their own k-mesh, these sums have 0.39 states per eV and atom at the Fermi level.", "The resistivity times λ is 21.0 × 10⁻¹⁶ Ω m² in the ab plane and 19.3 along c, with a harmonic mean of 20.4."]}, "run_times": {"this_property": ["r²SCAN+rVV10 single point with band energies, 2 runs (4 atoms, 500 k-points): 13 s (bands at 88 k-points) and 15 s (bands at 213 k-points) on 4 vCPUs (AMD EPYC).", "r²SCAN+rVV10 single point with band energies, 3 runs (4 atoms, 500 k-points): from 7 s (bands at 512 k-points) to 10 s (bands at 320 k-points) on 16 vCPUs (AMD EPYC), summing to 26 s.", "BoltzTraP2, band interpolation and Boltzmann transport, 3 runs (4 atoms, 2 bands): from 6 s (512 irreducible k-points) to 9 s (213 irreducible k-points) on 4 vCPUs (Intel Xeon), summing to 24 s.", "Together these used 10 vCPU-minutes."]}}